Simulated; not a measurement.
{"formula": "Sc4ZrP5", "space_group": "Immm", "property": "electric field gradients and quadrupole couplings", "method": {"name": "r²SCAN", "program": "dft", "known_error": "In our tests on 74 crystals, 83 quadrupole couplings of various elements lay typically 10% from the measured ones, and within 25% four times in five, though small ones can be far off."}, "notes": ["The gradients are for atoms at rest. Vzz is the tensor's principal value of largest size. A coupling is the size of eQVzz/h, for the isotope's tabulated quadrupole moment Q (Stone, IAEA, INDC(NDS)-0833, 2021). A site's number counts its element's sites in the structure's order."], "caution": "Some of these results are doubtful; see the notes after them.", "structure": {"cell": {"a": 3.751, "b": 5.304, "c": 18.772}, "sites": [["Sc", "4i", 0, 0, 0.2004], ["Sc", "4i", 0, 0, 0.3991], ["Zr", "2a", 0, 0, 0], ["P", "2d", 0.5, 0, 0.5], ["P", "4j", 0.5, 0, 0.1], ["P", "4j", 0.5, 0, 0.3001]], "relaxed_in": "r²SCAN", "starting_structure": "a calculated one from the Alexandria database"}, "values": {"sites": {"Sc1": {"Vzz_1e21_V_per_m2": -0.38, "asymmetry": 0.59, "Vzz_axis": "along b (towards a neighbouring P)", "isotope": "45Sc", "quadrupole_coupling_size_MHz": 2.05, "highest_NQR_line_MHz": 0.422}, "Sc2": {"Vzz_1e21_V_per_m2": 0.18, "asymmetry": 0.17, "Vzz_axis": "along b (towards a neighbouring P)", "isotope": "45Sc", "quadrupole_coupling_size_MHz": 0.965, "highest_NQR_line_MHz": 0.206}, "Zr": {"Vzz_1e21_V_per_m2": -1.31, "asymmetry": 0.21, "isotope": "91Zr", "quadrupole_coupling_size_MHz": 5.57, "highest_NQR_line_MHz": 1.66}, "P1": {"Vzz_1e21_V_per_m2": -0.13, "asymmetry": 0.55}, "P2": {"Vzz_1e21_V_per_m2": 0.18, "asymmetry": 0.62}, "P3": {"Vzz_1e21_V_per_m2": -0.09, "asymmetry": 0.1}}}, "ground_state": {"method": "r²SCAN", "program": "dft", "energy_above_hull_meV_per_atom": 2, "magnetic_order": "none"}, "notes_on_the_results": {"notes": ["At Zr, P1, P2 and P3, a coarser mesh of k-points may change the gradient by up to a quarter, or by 0.04 × 10²¹ V/m² where it is small."]}, "run_times": {"this_property": ["r²SCAN single point with electric field gradients, 2 runs (10 atoms): 9 s (1,200 k-points) and 20 s (2,592 k-points) on 16 vCPUs (AMD EPYC)."]}}